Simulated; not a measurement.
{"formula": "Na2InSbCl6", "space_group": "R3", "property": "spin–orbit splittings at the band edges", "method": {"name": "r²SCAN with spin–orbit coupling", "program": "dft", "known_error": "In our tests on 11 semiconductors with no atom heavier than tellurium, r²SCAN's split-off energies were typically 5% under the measured ones (in Carrier and Wei, arXiv:cond-mat/0403409), while its gaps are usually too narrow, and its spin splittings have had only one test against measurement (Sakano et al., arXiv:1205.3005)."}, "notes": ["The bands, and so the gap, were made self-consistent with spin–orbit coupling, with no atom moved.", "Coordinates of k are in the reciprocal axes of the conventional cell.", "The remaining notes are on the crystal's structure and ground state.", "The gap of a halide in r²SCAN+rVV10 is typically 25 to 35% too narrow, by our tests.", "With spin–orbit coupling a gap in r²SCAN+rVV10 is usually too narrow, so it needn't be nearer the real one than the gap without."], "structure": {"cell": {"a": 7.15, "c": 18.832}, "sites": [["Na", "3a", 0, 0, 0], ["Na", "3a", 0, 0, 0.479], ["In", "3a", 0, 0, 0.1973], ["Sb", "3a", 0, 0, 0.678], ["Cl", "9b", 0.0157, 0.3459, 0.7506], ["Cl", "9b", 0.03, 0.6073, 0.257]], "relaxed_in": "r²SCAN+rVV10", "starting_structure": "a calculated one from the Alexandria database"}, "values": {"r²SCAN_gap_without_the_coupling_eV": 2.99, "r²SCAN_gap_with_the_coupling_eV": 2.72, "valence_top_at": "Γ", "conduction_bottom_at": "near k = (0.14, −0.06, 0.11)", "valence_spin_splitting_meV": 0, "valence_spin_splitting_coefficient_α_eV_Å": 0.07, "conduction_spin_splitting_meV": 100, "conduction_spin_splitting_coefficient_α_eV_Å": 0.48}, "ground_state": {"method": "r²SCAN+rVV10", "program": "dft", "energy_above_hull_meV_per_atom": 134, "magnetic_order": "none"}, "notes_on_the_results": {"notes": ["Without the coupling, neither edge is a threefold level that lies clear of the other bands, so no split-off energy is given.", "Spins at the valence edge: the band's two branches lie within 1 meV of each other. Near Γ they part by 2αk, with a linear coefficient α of 0.07 eV Å across [0 0 1] and next to nothing along it. The spins circle round the point at right angles to k, in Rashba's pattern. Their component along any one axis makes up at most 50% of their squared length, with each direction of k weighted by its splitting squared. Rashba's pattern makes up 97% of the spins' squared length, with the same weights.", "Spins at the conduction edge: the band's two branches lie 104 meV apart. The edge lies 0.128 Å⁻¹ from Γ, where time reversal makes them meet, and 31 meV lower than the band there. Near Γ they part by 2αk, with a linear coefficient α of 0.48 eV Å across [0 0 1] and 0.28 along it. The spins point towards the point or away from it, in a radial pattern. Their component along any one axis makes up at most 79% of their squared length, with each direction of k weighted by its splitting squared. But the spin–orbit field that splits the branches keeps less to one axis than the spins do, since they follow it more fully along some axes than along others. The field's share, which is the largest α² over the sum of α² along α's three principal axes, is 43%, and counts as the overall share. Rashba's pattern makes up 6% of the spins' squared length, with the same weights."]}, "run_times": {"this_property": ["r²SCAN single point, 2 runs (10 atoms): 11 s (50 k-points) and 23 s (162 k-points) on 4 vCPUs (Intel Xeon).", "r²SCAN single point with band energies, 3 runs (10 atoms, 50 k-points): from 19 s (bands at 15 k-points) to 29 s (bands at 41 k-points) on 4 vCPUs (Intel Xeon), summing to 69 s.", "r²SCAN+SOC single point with band energies (10 atoms, 50 k-points, with a search for the band edges over many further k-points): 43 s on 16 vCPUs (Intel Xeon).", "Together these used 18 vCPU-minutes."]}}